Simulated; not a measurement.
{"formula": "Si2ON2", "space_group": "Cmc2_1", "property": "a dopant's or impurity's charge states, levels and formation energy", "of": {"defect": "interstitial Mn"}, "series": ["Guests between the atoms in Si2ON2 (Cmc2_1)", "Mn between the atoms in different crystals"], "results": {"r²SCAN": {"method": {"name": "r²SCAN supercell at one k-point, searched from several starting structures in PBEsol, corrected for its size, and set against HSE06's band edges, with the energies of the states that are stable or nearly so from a larger supercell of 160 atoms", "program": "VASP 6.6.1 for the supercells and the alignment of the band edges, and our DFT code for the host's permittivities, gap in HSE06 and competing phases, with our own scripts for the search, the relaxations and the size correction", "known_error": "As it's run here, against 10 measured levels of interstitials (all in Si or Ge), this method was 0.08 eV off on average, or 7% of the gap (18% at worst), where guessing mid-gap is 27% off. Any that it didn't find in the gap (2) count as at its edge. That passed our mark. The tests of the method as it's run here weren't blind: the calculation, and our rules for which values count, were refined after results on those cases had been seen, though nothing was fitted to them. Formation energies were checked only for 8 interstitial 3d metals in Si, and were 0.43 eV (16%) from measured ones on average, and mostly too low.", "formation_energies": "They are VASP's, all lowered by 0.04 eV, which is our DFT code's difference from it on single points at a charge of +2, each with its own elements. That is because VASP's PAW files here are lighter."}, "values": {"host_band_gap_in_HSE06_eV": 6.62, "stable_charges": [2, 1, -1, -2, -3], "transition_levels": [{"charges": "+2/+1", "above_valence_band_eV": 3.5, "below_conduction_band_eV": 3.11}, {"charges": "+1/-1", "above_valence_band_eV": 4.69, "below_conduction_band_eV": 1.92}, {"charges": "-1/-2", "above_valence_band_eV": 6.02, "below_conduction_band_eV": 0.6}, {"charges": "-2/-3", "above_valence_band_eV": 6.04, "below_conduction_band_eV": 0.58}], "formation_energy_with_fermi_level_at_valence_band_top_eV": {"+2": -3.71, "+1": -0.21, "0": 4.76, "-1": 9.18, "-2": 15.19, "-3": 21.23, "-4": 28.16, "-5": 35.3}, "formation_energy_with_fermi_level_in_mid_gap_eV": 2.9, "growth_for_these_energies": {"favours_the_defect": "most", "chemical_potentials_from_elements_at_0_K_eV": {"Mn": -0.2}, "in_equilibrium_with": ["solid Mn₃Si from our own calculations", "solid MnSiN₂ from our own calculations", "solid SiO₂ from the Materials Project"]}, "unpaired_electrons": {"+2": 5, "+1": 4, "-1": 4, "-2": 1, "-3": null}, "capture_of_a_carrier": {"charge_before": 1, "captures": "hole", "zero_phonon_line_eV": 3.5, "relaxation_energy_eV": 0.9, "mean_phonon_energy_meV": 73, "huang_rhys_factor": null, "classical_barrier_to_nonradiative_capture_eV": 1.88, "emission_peak_if_radiative_eV": 2.6, "emission_width_at_300_K_eV": 0.64}}, "bader_charges": {"method": "Bader's partition of r²SCAN's density in our DFT code, on VASP's structures and spins, in units of e. They are usually much smaller than formal charges.", "by_the_cell's_charge": {"+2": {"guest": 1.48, "nearest_neighbours": [{"element": "O", "count": 3, "mean_charge": -1.68, "in_the_perfect_crystal": -1.7}, {"element": "N", "count": 2, "mean_charge": -2.37, "in_the_perfect_crystal": -2.41}]}, "+1": {"guest": 0.92, "nearest_neighbours": [{"element": "O", "count": 2, "mean_charge": -1.7, "in_the_perfect_crystal": -1.7}, {"element": "N", "count": 2, "mean_charge": -2.41, "in_the_perfect_crystal": -2.41}]}, "−1": {"guest": 0.67, "nearest_neighbours": [{"element": "Si", "count": 2, "mean_charge": 2.48, "in_the_perfect_crystal": 3.26}, {"element": "O", "count": 1, "mean_charge": -1.7, "in_the_perfect_crystal": -1.7}, {"element": "N", "count": 2, "mean_charge": -2.34, "in_the_perfect_crystal": -2.41}]}, "−2": {"guest": -0.12, "nearest_neighbours": [{"element": "Si", "count": 4, "mean_charge": 2.84, "in_the_perfect_crystal": 3.26}, {"element": "N", "count": 2, "mean_charge": -2.3, "in_the_perfect_crystal": -2.41}]}, "−3": {"guest": -0.44, "nearest_neighbours": [{"element": "Si", "count": 4, "mean_charge": 2.71, "in_the_perfect_crystal": 3.26}, {"element": "N", "count": 2, "mean_charge": -2.28, "in_the_perfect_crystal": -2.41}]}}}, "second_code": {"method": "Our DFT code repeated the stable states in r²SCAN as single points on VASP's structures and spins, with its own PAW files and its own energies of the elements. It then searched each for a lower electronic state, with the spin free and the atoms held. The structures, the band edges, any change in a larger supercell and any hydrogen-like estimate are taken from the first calculation, so those aren't checked.", "levels_above_valence_band": {"(+2/+1)": {"VASP_eV": 3.5, "dft_eV": 3.5, "difference_as_percent_of_the_gap": -0.1}, "(+1/−1)": {"VASP_eV": 4.69, "dft_eV": 4.7, "difference_as_percent_of_the_gap": 0.1}, "(−1/−2)": {"VASP_eV": 6.02, "dft_eV": 5.98, "difference_as_percent_of_the_gap": -0.5}, "(−2/−3)": {"VASP_eV": 6.04, "dft_eV": 6.04, "difference_as_percent_of_the_gap": 0.0}}, "formation_energy_from_the_elements_in_mid_gap": {"VASP_eV": 2.74, "dft_eV": 2.7, "difference_as_percent": -1.3}, "search_by_charge": {"+2": "It found no state more than 0.05 eV lower.", "+1": "It found no state more than 0.05 eV lower.", "−1": "It found no state more than 0.05 eV lower.", "−2": "It found no state more than 0.05 eV lower.", "−3": "It found no state more than 0.05 eV lower."}}, "g0w0": {"method": "Our DFT code ran G₀W₀ from r²SCAN, without spin–orbit coupling, on the host's own cell, with a k-mesh of 3×3×3, and on the defect's closed shells, with the supercell's 80 sites and one k-point. A closed shell's quasiparticle gives the level with the atoms held, and our own code corrects that for the cell's size, taking its charge as a point. VASP's energy of the relaxation that follows is added where an electron leaves, and subtracted where one arrives. A level that takes several electrons at once is the mean of its steps. These levels weren't converged in the cell's size or checked against measurements, and a d or f level can depend strongly on the functional from which G₀W₀ starts.", "host's_gap_eV": 7.62, "levels": {"(−2/−3)": {"r²SCAN's_level_as_percent_of_HSE06's_gap": 91, "G₀W₀'s_level_above_its_valence_band_eV": 6.66, "as_percent_of_its_gap": 87, "steps": [{"from_charge": -3, "to_charge": -2, "G₀W₀'s_level_with_the_atoms_held_eV": 5.6, "r²SCAN's_relaxation_energy_eV": 0.98, "change_in_a_larger_supercell_eV": 0.08}]}}}}, "HSE06": {"method": {"name": "HSE06 supercell at one k-point, with the atoms relaxed from where r²SCAN left them after a search in PBEsol, and also from where the other hybrid did, and corrected for its size, with r²SCAN's changes of energy in a larger supercell of 160 atoms", "program": "Our DFT code, after the semilocal runs in VASP 6.6.1, with our own scripts for the search, the relaxations and the size correction", "known_error": "As it's run here, against 9 measured levels of interstitials (all in Si or Ge), this method was 0.13 eV off on average, or 12% of the gap (28% at worst), where guessing mid-gap is 26% off. Any that it didn't find in the gap (2) count as at its edge. That missed our pass mark, since it lacked over a fifth of the levels. It gave no value for 1 more. The tests of the method as it's run here weren't blind: the calculation, and our rules for which values count, were refined after results on those cases had been seen, though nothing was fitted to them."}, "values": {"host_band_gap_eV": 6.6, "stable_charges": [2, 1, -1, -3], "transition_levels": [{"charges": "+2/+1", "above_valence_band_eV": 3.51, "below_conduction_band_eV": 3.08}, {"charges": "+1/-1", "above_valence_band_eV": 4.76, "below_conduction_band_eV": 1.83}, {"charges": "-1/-3", "above_valence_band_eV": 6.27, "below_conduction_band_eV": 0.33}], "capture_of_a_carrier": {"charge_before": 1, "captures": "hole", "zero_phonon_line_eV": 3.51, "relaxation_energy_eV": 0.89, "mean_phonon_energy_meV": 75, "huang_rhys_factor": null, "classical_barrier_to_nonradiative_capture_eV": 1.93, "emission_peak_if_radiative_eV": 2.62, "emission_width_at_300_K_eV": 0.64}}}, "DD-RSH-CAM": {"method": {"name": "DD-RSH-CAM supercell at one k-point, with the atoms relaxed from where r²SCAN left them after a search in PBEsol, and also from where the other hybrid did, and corrected for its size, with r²SCAN's changes of energy in a larger supercell of 160 atoms", "program": "Our DFT code, after the semilocal runs in VASP 6.6.1, with our own scripts for the search, the relaxations and the size correction", "known_error": "As it's run here, against 9 measured levels of interstitials (all in Si or Ge), this method was 0.23 eV off on average, or 20% of the gap (54% at worst), and mostly too high, where guessing mid-gap is 26% off. Any that it didn't find in the gap (2) count as at its edge. That missed our pass mark, since it lacked over a fifth of the levels. It gave no value for 1 more. The tests of the method as it's run here weren't blind: the calculation, and our rules for which values count, were refined after results on those cases had been seen, though nothing was fitted to them."}, "values": {"host_band_gap_eV": 8.13, "stable_charges": [2, 1, 0, -1, -3], "transition_levels": [{"charges": "+2/+1", "above_valence_band_eV": 5.42, "below_conduction_band_eV": 2.71}, {"charges": "+1/0", "above_valence_band_eV": 5.8, "below_conduction_band_eV": 2.33}, {"charges": "0/-1", "above_valence_band_eV": 6.17, "below_conduction_band_eV": 1.96}, {"charges": "-1/-3", "above_valence_band_eV": 7.66, "below_conduction_band_eV": 0.47}], "capture_of_a_carrier": {"charge_before": 1, "captures": "hole", "zero_phonon_line_eV": 5.42, "relaxation_energy_eV": 0.89, "mean_phonon_energy_meV": 78, "huang_rhys_factor": null, "classical_barrier_to_nonradiative_capture_eV": 5.8, "emission_peak_if_radiative_eV": 4.53, "emission_width_at_300_K_eV": 0.65}}}}, "agreement": "The functionals r²SCAN, HSE06 and DD-RSH-CAM agree that this defect can turn positive (a donor level) or negative (an acceptor level), but not on its charges: in r²SCAN it is stable at a charge of +2, +1, −1, −2 and −3; in HSE06 at +2, +1, −1 and −3; in DD-RSH-CAM at +2, +1, 0, −1 and −3. A level counts here however deep it is, and needn't dope the crystal. Of the levels that can be compared, (+2/+1) differs most: r²SCAN, HSE06 and DD-RSH-CAM put it 53%, 53% and 67% of the way up their gaps, and differ by 14% of the gap. These results aren't independent: the hybrids start from r²SCAN's structures and spins, or from each other's, and try no other charge, and r²SCAN takes HSE06's band edges. At a charge of 0 their spins differ, with a net moment of 3 μB in r²SCAN, 5 μB in HSE06 and 5 μB in DD-RSH-CAM. At a charge of −2 their spins differ, with a net moment of 1 μB in r²SCAN, 1 μB in HSE06 and 5 μB in DD-RSH-CAM. At a charge of −3 their spins differ, with a net moment of 0 μB in r²SCAN, 2 μB in HSE06 and 4 μB in DD-RSH-CAM.", "formation_energy_from_the_elements_in_mid_gap": {"about": "The guest comes from its element at 0 K, and any atom that it replaces returns to its own, so no compound limits their chemical potentials. The Fermi level is in the middle of HSE06's gap, and each method has its own lowest charge there. The elements have r²SCAN's structures and magnetic orders in each method, but for weak moments and moves worth under 0.05 eV, and any change that r²SCAN found in a larger supercell is added in each. Unless it's noted otherwise, the r²SCAN and rev-vdW-DF2 values are VASP's, shifted by our DFT code's difference from it on single points in r²SCAN. The HSE06 value comes from the same code and supercells as its levels, with no dispersion forces. The rev-vdW-DF2 value comes from single points in VASP on r²SCAN's structures and spins, at each charge within 0.5 eV of the lowest in r²SCAN. HSE06's and rev-vdW-DF2's formation energies haven't been checked against measurements. The charge in mid-gap is +2 in r²SCAN, +2 in HSE06, +1 in rev-vdW-DF2. HSE06's value rests on elemental Mn, and a hybrid is poorly suited to a magnetic metal.", "r²SCAN": {"program": "VASP, shifted towards our DFT code", "charge": 2, "energy_eV": 2.7}, "HSE06": {"program": "our DFT code", "charge": 2, "energy_eV": 2.2, "by_charge_with_fermi_level_at_valence_band_top_eV": {"+2": -4.4, "+1": -0.89, "−1": 8.64, "−3": 21.18}}, "rev-vdW-DF2": {"program": "VASP, shifted towards our DFT code", "charge": 1, "energy_eV": 3.21}, "agreement": {"on_the_sign": "they agree", "spread_eV": 1.01, "spread_as_percent_of_the_mean_size": 37}}, "explaining_quantities": {"about": "These are for the first supercell, and the charges that came out stable, except those whose energy is only an estimate. Each functional relaxes from the last one's structure, and stops once it's predicted to gain under 8 meV more (16 in r²SCAN, after its first step), so distances may be a few hundredths of an Å off its own minimum, or still the last one's. One k-point can split bonds that should be equal, by as much as 6% for a soft centre in a narrow gap, and so a splitting of that size doesn't show a real distortion. A guest's move off its site may be false too. Orbitals are Kohn–Sham ones at the supercell's one k-point, which misses the band edges, and count from that functional's own valence-band top with no correction for the cell's charge, so they aren't transition levels. The nearest atoms needn't all be bonded.", "host_band_edges_on_r²SCAN's_structure_with_the_mean_potentials_aligned": {"r²SCAN": {"valence_band_top_eV": 0.0, "conduction_band_bottom_eV": 5.63}, "HSE06": {"valence_band_top_eV": -0.72, "conduction_band_bottom_eV": 5.9}}, "host_static_permittivity_in_r²SCAN_principal_values": [5.4, 6.1, 6.5], "r²SCAN": {"moments_and_shares": "within VASP's atomic spheres", "by_charge": {"+2": {"no_atom_moved_in_this_functional": true, "nearest_atoms_Å": {"O": [2.18, 2.3, 2.41], "N": [2.29, 2.29]}, "largest_move_of_a_host_atom_Å": 0.22, "the_cell's_moment_μB": 5, "moment_on_the_guest_μB": 4.54, "highest_filled_orbital": {"eV": -0.25, "percent_on_the_guest": 1}, "lowest_empty_orbital": {"eV": 3.22, "percent_on_the_guest": 96}}, "+1": {"no_atom_moved_in_this_functional": true, "nearest_atoms_Å": {"O": [2.15, 2.29], "N": [2.35, 2.37]}, "largest_move_of_a_host_atom_Å": 0.09, "the_cell's_moment_μB": 4, "moment_on_the_guest_μB": 3.73, "highest_filled_orbital": {"eV": 3.86, "percent_on_the_guest": 93}, "lowest_empty_orbital": {"eV": 5.12, "percent_on_the_guest": 81}}, "-1": {"nearest_atoms_Å": {"N": [2.32, 2.32], "O": [2.33], "Si": [2.35, 2.35]}, "largest_move_of_a_host_atom_Å": 1.14, "the_cell's_moment_μB": 4, "moment_on_the_guest_μB": 3.66, "highest_filled_orbital": {"eV": 2.91, "percent_on_the_guest": 49}, "lowest_empty_orbital": {"eV": 4.29, "percent_on_the_guest": 78}}, "-2": {"nearest_atoms_Å": {"N": [2.03, 2.03], "Si": [2.29, 2.29, 2.45, 2.45]}, "largest_move_of_a_host_atom_Å": 0.97, "the_cell's_moment_μB": 1, "moment_on_the_guest_μB": 1.58, "highest_filled_orbital": {"eV": 3.04, "percent_on_the_guest": 79}, "lowest_empty_orbital": {"eV": 4.48, "percent_on_the_guest": 49}}, "-3": {"is_settled": false, "nearest_atoms_Å": {"N": [2.09, 2.09], "Si": [2.26, 2.26, 2.26, 2.26]}, "largest_move_of_a_host_atom_Å": 1.04, "the_cell's_moment_μB": 0, "highest_filled_orbital": {"eV": 3.21, "percent_on_the_guest": 85}, "lowest_empty_orbital": {"eV": 4.74, "percent_on_the_guest": 70}}}}, "HSE06": {"moments_and_shares": "Hirshfeld's and Voronoi's, in our DFT code", "by_charge": {"+2": {"nearest_atoms_Å": {"O": [2.18, 2.31, 2.42], "N": [2.3, 2.3]}, "largest_move_of_a_host_atom_Å": 0.22, "the_cell's_moment_μB": 5, "moment_on_the_guest_μB": 4.61, "highest_filled_orbital": {"eV": -0.27, "percent_on_the_guest": 0}, "lowest_empty_orbital": {"eV": 4.89, "percent_on_the_guest": 80}}, "+1": {"nearest_atoms_Å": {"O": [2.16, 2.3], "N": [2.37, 2.39]}, "largest_move_of_a_host_atom_Å": 0.08, "the_cell's_moment_μB": 4, "moment_on_the_guest_μB": 3.77, "highest_filled_orbital": {"eV": 3.83, "percent_on_the_guest": 78}, "lowest_empty_orbital": {"eV": 6.51, "percent_on_the_guest": 23}}, "-1": {"nearest_atoms_Å": {"O": [2.33], "N": [2.33, 2.33, 2.88, 2.88], "Si": [2.38, 2.38]}, "largest_move_of_a_host_atom_Å": 1.15, "the_cell's_moment_μB": 4, "moment_on_the_guest_μB": 3.82, "highest_filled_orbital": {"eV": 3.1, "percent_on_the_guest": 60}, "lowest_empty_orbital": {"eV": 5.61, "percent_on_the_guest": 40}}, "-3": {"nearest_atoms_Å": {"N": [2.02, 2.02], "Si": [2.22, 2.22, 2.4, 2.4]}, "largest_move_of_a_host_atom_Å": 1.12, "the_cell's_moment_μB": 2, "moment_on_the_guest_μB": 1.99, "highest_filled_orbital": {"eV": 3.77, "percent_on_the_guest": 30}, "lowest_empty_orbital": {"eV": 5.97, "percent_on_the_guest": 36}}}}, "DD-RSH-CAM": {"moments_and_shares": "Hirshfeld's and Voronoi's, in our DFT code", "by_charge": {"+2": {"nearest_atoms_Å": {"O": [2.22, 2.35, 2.4], "N": [2.33, 2.33]}, "largest_move_of_a_host_atom_Å": 0.24, "the_cell's_moment_μB": 5, "moment_on_the_guest_μB": 4.7, "highest_filled_orbital": {"eV": -0.28, "percent_on_the_guest": 0}, "lowest_empty_orbital": {"eV": 7.54, "percent_on_the_guest": 32}}, "+1": {"nearest_atoms_Å": {"O": [2.21, 2.28], "N": [2.41, 2.43, 2.7, 2.72]}, "largest_move_of_a_host_atom_Å": 0.09, "the_cell's_moment_μB": 4, "moment_on_the_guest_μB": 3.89, "highest_filled_orbital": {"eV": 4.54, "percent_on_the_guest": 76}, "lowest_empty_orbital": {"eV": 8.09, "percent_on_the_guest": 22}}, "0": {"nearest_atoms_Å": {"O": [2.28, 2.71], "N": [2.3, 2.3, 2.84, 2.84], "Si": [2.69, 2.69]}, "largest_move_of_a_host_atom_Å": 1.09, "the_cell's_moment_μB": 5, "moment_on_the_guest_μB": 4.65, "highest_filled_orbital": {"eV": 2.79, "percent_on_the_guest": 16}, "lowest_empty_orbital": {"eV": 7.37, "percent_on_the_guest": 29}}, "-1": {"nearest_atoms_Å": {"O": [2.35], "N": [2.41, 2.41, 2.82, 2.82], "Si": [2.42, 2.42]}, "largest_move_of_a_host_atom_Å": 1.15, "the_cell's_moment_μB": 4, "moment_on_the_guest_μB": 4.23, "highest_filled_orbital": {"eV": 4.03, "percent_on_the_guest": 40}, "lowest_empty_orbital": {"eV": 7.53, "percent_on_the_guest": 29}}, "-3": {"nearest_atoms_Å": {"N": [2.14, 2.14], "Si": [2.51, 2.51, 2.59, 2.59]}, "largest_move_of_a_host_atom_Å": 1.14, "the_cell's_moment_μB": 4, "moment_on_the_guest_μB": 4.22, "highest_filled_orbital": {"eV": 4.77, "percent_on_the_guest": 30}, "lowest_empty_orbital": {"eV": 7.47, "percent_on_the_guest": 28}}}}}, "structure": {"host": {"relaxed_in": "r²SCAN", "relaxed_by": "our DFT code", "cell": {"a": 8.885, "b": 5.501, "c": 4.856}, "sites": [["Si", "8b", 0.1768, 0.1507, 0], ["O", "4a", 0, 0.2111, 0.0515], ["N", "8b", 0.2182, 0.1241, 0.6551]], "starting_structure": "a measured one from the Crystallography Open Database"}, "defect_in_r²SCAN": {"supercell_vectors_Å": [[8.885, -5.501, 0.0], [-8.885, -5.501, 0.0], [0.0, -5.501, -9.712]], "the_16_nearest_atoms_from_the_guest_by_charge_Å": {"+2": [["O", 0.0, -2.18, 0.0], ["N", 1.87, 1.22, 0.53], ["N", -1.87, 1.22, 0.53], ["O", 0.0, 0.78, -2.16], ["O", 0.0, 0.71, 2.31], ["N", -2.49, -1.46, 0.59], ["N", 2.49, -1.46, 0.58], ["Si", -2.95, 0.03, -0.19], ["Si", 2.94, 0.03, -0.19], ["Si", -1.6, 1.13, 2.27], ["Si", 1.6, 1.13, 2.27], ["O", 0.0, 3.08, 0.08], ["N", 2.49, -0.12, -1.84], ["N", -2.49, -0.12, -1.84], ["Si", 1.6, -2.71, -0.2], ["Si", -1.6, -2.71, -0.19]], "+1": [["O", -0.01, -2.12, -0.4], ["O", -0.01, 1.02, 2.05], ["N", 1.85, 1.45, 0.09], ["N", -1.88, 1.45, 0.09], ["Si", 1.58, 1.33, 1.81], ["N", 2.45, -1.26, 0.12], ["Si", -1.61, 1.33, 1.81], ["N", -2.48, -1.26, 0.12], ["O", -0.01, 0.98, -2.76], ["Si", 2.86, 0.24, -0.67], ["Si", -2.89, 0.24, -0.67], ["Si", 1.59, -2.53, -0.66], ["Si", -1.61, -2.53, -0.66], ["O", -0.01, 3.34, -0.4], ["N", 2.5, 0.09, -2.34], ["N", -2.53, 0.09, -2.34]], "-1": [["N", -1.93, 1.28, -0.19], ["N", 1.93, 1.28, -0.19], ["O", 0.0, -2.24, -0.65], ["Si", -1.26, 1.01, 1.71], ["Si", 1.26, 1.01, 1.71], ["N", -2.51, -1.45, -0.13], ["N", 2.51, -1.44, -0.13], ["Si", -2.9, 0.08, -0.9], ["Si", 2.9, 0.08, -0.9], ["O", 0.0, 0.98, 2.91], ["O", 0.0, 0.79, -3.04], ["O", 0.0, 3.14, -0.68], ["Si", -1.6, -2.69, -0.89], ["Si", 1.6, -2.69, -0.89], ["Si", 1.58, 2.78, -0.9], ["Si", -1.57, 2.78, -0.9]], "-2": [["N", 1.97, -0.44, 0.15], ["N", -1.97, -0.44, 0.14], ["Si", 1.26, -0.23, 1.9], ["Si", -1.26, -0.23, 1.9], ["Si", 1.31, -1.98, -0.61], ["Si", -1.31, -1.98, -0.62], ["O", 0.0, 0.15, -2.75], ["O", 0.0, -0.01, 3.04], ["Si", 2.9, 0.8, -0.58], ["Si", -2.9, 0.8, -0.58], ["O", 0.0, -3.03, -0.73], ["O", 0.0, 3.22, -0.37], ["Si", 1.58, -0.26, -3.02], ["Si", -1.58, -0.26, -3.02], ["N", -2.5, 2.33, 0.15], ["N", 2.5, 2.33, 0.15]], "-3, not settled": [["N", 2.06, -0.25, 0.21], ["N", -2.07, -0.25, 0.21], ["Si", 1.23, -1.81, -0.53], ["Si", -1.24, -1.81, -0.53], ["Si", -1.25, -0.12, 1.88], ["Si", 1.25, -0.11, 1.88], ["O", 0.0, 0.32, -2.67], ["O", 0.0, 0.1, 3.07], ["O", 0.0, -2.97, -0.81], ["Si", -2.92, 0.98, -0.53], ["Si", 2.92, 0.98, -0.53], ["N", 1.89, -1.59, -2.23], ["N", -1.9, -1.59, -2.23], ["Si", 1.58, -0.09, -2.94], ["Si", -1.59, -0.09, -2.94], ["O", 0.0, 3.38, -0.34]]}}}, "notes": {"on all the methods": ["Charges from +3 to −5 were calculated, in a supercell of 80 atoms whose images lie 10.4 Å apart. There, at one mean-value k-point, away from Γ, VASP relaxed 168 defect structures with PBEsol, and then, with r²SCAN, the best at each charge that the defect held. A relaxation stops, often at its first step in the second functional, once it is predicted to gain under 4 meV more in the first or 8 meV in the second (16 after its first step), and that gain is counted. One that runs out of steps may have up to 50 meV left. The size correction (after Kumagai and Oba) uses a static permittivity of 5.4 to 6.5 by axis. Of the structures in PBEsol, 76 began from random places, at charges of +2, +1, 0, −1, −2, −3 and −4. Where PBEsol left other forms near the best there, the lowest few were relaxed in r²SCAN too. Last, 15 in PBEsol began from the best structure of a nearby charge. That stage, with its finds carried to nearby charges, lowered the first supercell's own state by 0.34 eV at −1. Since the first supercell's size can decide between close structures, one more of them, at a charge of −2, was relaxed in r²SCAN in a larger one too. No clearly lower state came of that.", "Only its likeliest places and some random ones were calculated, so a lower one may have been missed.", "A guest that takes a host atom's site, and leaves that atom between the others, can count as this defect too, but the search often misses such forms. The values aren't compared with those of the two as separate defects, which may cost less.", "Only the nearest neighbours are listed, so longer bonds may be left out.", "Every value leaves out spin–orbit coupling, which in r²SCAN hardly changes the host's gap.", "The host was relaxed with its symmetry kept. On a coarser k-mesh that both codes took, VASP's gap with the supercell's PAW files differs from our DFT code's in HSE06 by +0.005 eV (+0.1%), and in DD-RSH-CAM by +0.015 eV (+0.2%).", "DD-RSH-CAM's share of exact exchange comes from the electronic permittivity in r²SCAN, and wasn't made self-consistent. Fitted to the screening in the random-phase approximation on r²SCAN's bands, its inverse range is 1.41 Å⁻¹.", "The search can still miss a lower structure. In 91 settled defects of a random sample, twelve further random starting structures at each charge that they held lowered the least energy at some Fermi level by over 0.1 eV in 11, in r²SCAN's first supercell. The median of those falls was 0.4 eV (17% of the gap), and the largest 1.9 eV. Counting unstable charges too, 27 of 424 states fell by over 0.1 eV. This record's values include no such further random structures.", "At a charge of −1, the stage with random starts replaced the search's earlier state, for a gain of under 0.5 eV. That earlier state didn't go on to any larger supercell or hybrid, where it could be the lower. ", "To scale any error here, 0.1 eV is 1.5% of this crystal's gap in HSE06. The tests and other runs of ours that the methods' notes cite mostly used earlier builds of the programs."], "on r²SCAN": ["Aligned by the mean electrostatic potential, HSE06's valence-band top lies 0.72 eV below r²SCAN's, and its conduction-band bottom 0.27 eV above r²SCAN's, whose gap is 5.63 eV with the supercell's settings. Unless it is said below, a deep level stays put while those edges move, so its depth changes by that edge's shift.", "With r²SCAN, VASP also relaxed the states that are stable or nearly so in a larger supercell, of 160 atoms whose images lie 13.2 Å apart, and corrected them likewise. That changed their energies by +0.01 eV at +2, 0.00 eV at +1, 0.00 eV at 0, +0.04 eV at −1, +0.04 eV at −2 and +0.12 eV at −3. The results include those changes, while the structures and the relaxation that follows a capture are the first cell's. Any other charge takes the change of the nearest one that was repeated. Counting from the valence-band top, the first cell alone gave (+2/+1) at 3.51 eV; (+1/−1) at 4.67 eV; (−1/−3) at 5.99 eV.", "The level (+1/−1) takes more than one electron at once (negative U), and there the charge 0 lies 0.28 eV higher.", "At a charge of +2, with five unpaired electrons and 96% of the atoms' spin on one Mn, it has 3 O at 2.18 to 2.41 Å and 2 N at 2.29 Å. At a charge of +1, with four unpaired electrons and 97% of the atoms' spin on one Mn, it has 2 O at 2.15 to 2.29 Å and 2 N at 2.36 Å. At a charge of −1, with four unpaired electrons and 95% of the atoms' spin on one Mn, it has 2 N at 2.32 Å, 1 O at 2.33 Å and 2 Si at 2.35 Å, and one O atom has moved 1.1 Å away from it. At a charge of −2, with one unpaired electron and 82% of the atoms' spin on one Mn, it has 2 N at 2.03 Å and 4 Si at 2.29 to 2.45 Å, and 2 O atoms have moved 0.9 to 1.0 Å away from it. At a charge of −3, it has 2 N at 2.09 Å and 4 Si at 2.26 Å, and 2 O atoms have moved 0.9 to 1.0 Å away from it.", "From its element at 0 K, whatever else that would form, it costs 0.20 eV less.", "At a charge of +1 the defect can capture a hole from the valence-band top, which frees 3.50 eV. The atoms then move, by 4.1 amu^½ Å in mass-weighted distance, and give 0.90 eV to phonons, so the emission peaks at 2.60 eV. Of that relaxation, 0.27 eV is the correction for the cell's size, mostly for the ions' polarisation beyond it. The motion and its forces are only those within the cell. By the forces that set off that motion, the phonons' mean energy is 73 meV. That makes the band 0.61 eV wide at half its height in the cold, and 0.64 eV at 300 K. The two states' parabolas cross 1.9 eV up, which is the classical barrier to capture without light. Any error in HSE06's gap passes into these energies. Stiff modes rule the phonons' mean energy, and far softer ones the atoms' motion, so that Huang–Rhys factor can't be trusted. This isn't the light of a transition within Mn's own d or f shells, which wasn't calculated. The hole is taken from its band's edge, though by this method it first traps itself in this crystal, by 0.26 eV, which would lower the zero-phonon line by as much. In our tests of an earlier version of this method in GaN, emission peaks were 0.15 to 0.9 eV too low, or 4 to 26% of its gap.", "Where Mn has a partly filled d or f shell, its levels are less sure, since r²SCAN misplaces such a shell. The spin isn't settled, since in the first supercell, with two unpaired electrons the charge of −3 lies only about 0.07 eV higher than with none.", "With the Fermi level at the valence-band top, the formation energy is −2.44 eV at a charge of +3. By these runs that charge is never stable, and in a larger cell the defect may not keep it.", "N₂ and O₂ are taken as no richer than at 1000 K and 1 bar, and all else is at 0 K. With the Fermi level less than 1.86 eV above the valence-band top its energy is below zero, so it would form until it had pushed the Fermi level back.", "The size correction reaches 5.8 eV in the first supercell, so the energy at a charge of +2, −3, −4 and −5 is less sure. The charge −2 is stable by only 0.01 eV, which is within this method's error, so it may not be stable at all. HSE06 often makes so wide a gap too narrow, by a few tenths of an eV or, in the widest, by over 2 eV, so levels may lie further from one edge or both than is given, and one just inside the true gap may be missed. The edges' error also passes into the formation energies of charged states, and of those with a shallow or localised carrier.", "The chemical potentials rest on energies at 0 K in r²SCAN, by our DFT code, of the elements, the host and any competing phases, each relaxed within its symmetry and searched for lower magnetic states in small cells. Those phases were picked from lists of known and predicted crystals by earlier calculations and learned potentials' estimates, so one may have been missed. Unmeasured cells that seem to be only the host with a little of the guest weren't counted."], "on HSE06": ["Our DFT code then relaxed the perfect cell and 17 of the defect's structures in HSE06, on the same lattice. The perfect cell's atoms hardly moved. The valence-band top and the gap of 6.60 eV are HSE06's by our DFT code for the crystal's own cell, whose atoms were relaxed likewise, but on a k-mesh and with its symmetry kept. That narrowed the gap by 0.02 eV.", "At each structure's end our DFT code searched for a lower electronic state, with the net spin free. The atoms were held in that search, so it can miss a state that is lower only once they have moved. For the states that count it found none more than 0.03 eV lower.", "At a charge of −2 the defect was also relaxed from the structure and spin that it has in DD-RSH-CAM, which gave no clearly lower state that it holds tightly. At a charge of −4 the defect was also relaxed from the structure and spin that it has in DD-RSH-CAM, which gave no clearly lower state that it holds tightly. At a charge of −3 the defect was also relaxed from the structure and spin that it has in DD-RSH-CAM, which gave no clearly lower state that it holds tightly.", "With r²SCAN, VASP also relaxed the states that are stable or nearly so in a larger supercell, of 160 atoms whose images lie 13.2 Å apart, and corrected them likewise. That changed their energies by +0.01 eV at +2, 0.00 eV at +1, 0.00 eV at 0, +0.04 eV at −1, +0.04 eV at −2 and +0.12 eV at −3. HSE06 wasn't run in that cell, and its energies at those charges are given the same changes. Any other charge takes the change of the nearest one that was repeated.", "As the Fermi level rises through the gap, the defect's charge goes from +2 to +1, then −1, then −3. (+2/+1) lies 3.51 eV above the valence-band top and 3.08 eV below the conduction-band bottom. (+1/−1) lies 4.76 eV above the valence-band top and 1.83 eV below the conduction-band bottom. It takes more than one electron at once (negative U), and there the charge 0 lies 0.34 eV higher. (−1/−3) lies 6.27 eV above the valence-band top and 0.33 eV below the conduction-band bottom. It takes more than one electron at once (negative U), and there the charge −2 lies 0.33 eV higher.", "Counting from the valence-band top, the study from r²SCAN's energies, in HSE06's gap of 6.62 eV on r²SCAN's structure, has (+2/+1) at 3.50 eV; (+1/−1) at 4.69 eV; (−1/−2) at 6.02 eV; (−2/−3) at 6.04 eV.", "At a charge of +2, with five unpaired electrons and 92% of the atoms' spin on one Mn, it has 3 O at 2.18 to 2.42 Å and 2 N at 2.30 Å. At a charge of +1, with four unpaired electrons and 94% of the atoms' spin on one Mn, it has 2 O at 2.16 to 2.30 Å and 2 N at 2.38 Å. At a charge of −1, with four unpaired electrons and 93% of the atoms' spin on one Mn, it has 1 O at 2.33 Å, 4 N at 2.33 to 2.88 Å and 2 Si at 2.38 Å, and one O atom has moved 1.1 Å away from it. At a charge of −3, with two unpaired electrons and 89% of the atoms' spin on one Mn, it has 2 N at 2.02 Å and 4 Si at 2.22 to 2.40 Å, and 2 O atoms have moved 1.0 to 1.1 Å away from it.", "The defect's own relaxation in HSE06 gained 0.02 eV at +3, 0.01 eV at +2, 0.01 eV at +1, 0.01 eV at 0, 0.01 eV at −1, 0.01 eV at −2, 0.01 eV at −3, 0.01 eV at −4 and 0.03 eV at −5.", "At a charge of +1 the defect can capture a hole from the valence-band top, which frees 3.51 eV. The atoms then move, by 4.0 amu^½ Å in mass-weighted distance, and give 0.89 eV to phonons, so the emission peaks at 2.62 eV. Of that relaxation, 0.28 eV is the correction for the cell's size, mostly for the ions' polarisation beyond it. The motion and its forces are only those within the cell. By the forces that set off that motion, the phonons' mean energy is 75 meV. That makes the band 0.61 eV wide at half its height in the cold, and 0.64 eV at 300 K. The two states' parabolas cross 1.9 eV up, which is the classical barrier to capture without light. Any error in HSE06's gap passes into these energies. Stiff modes rule the phonons' mean energy, and far softer ones the atoms' motion, so that Huang–Rhys factor can't be trusted. This isn't the light of a transition within Mn's own d or f shells, which wasn't calculated. This hybrid's light, as it's calculated here, wasn't checked against measurement.", "Where Mn has a partly filled d or f shell, its levels are less sure, since its starting structures and spins come from semilocal functionals, and a hybrid too can misplace such a shell.", "HSE06 often makes so wide a gap too narrow, by a few tenths of an eV or, in the widest, by over 2 eV, so levels may lie further from one edge or both than is given, and one just inside the true gap may be missed."], "on DD-RSH-CAM": ["Our DFT code then relaxed the perfect cell and 18 of the defect's structures in DD-RSH-CAM, on the same lattice. The perfect cell's atoms moved by up to 0.09 Å, which gained 0.27 eV, and the defect's structures were given the same moves beforehand. The valence-band top and the gap of 8.13 eV are DD-RSH-CAM's by our DFT code for the crystal's own cell, whose atoms were relaxed likewise, but on a k-mesh and with its symmetry kept. That narrowed the gap by 0.09 eV. DD-RSH-CAM's share of exact exchange falls from 100% at short range to 31% at long range, which is the inverse of the crystal's electronic permittivity, and is half way between at 0.3 Å.", "At each structure's end our DFT code searched for a lower electronic state, with the net spin free. The atoms were held in that search, so it can miss a state that is lower only once they have moved. At a charge of −2 the state that counts is that search's, with five unpaired electrons, and lies 0.81 eV below the state with three unpaired electrons from which the search began, which is part of its gain on relaxing. At a charge of −3 the state that counts is that search's, with four unpaired electrons, and lies 1.87 eV below the state with no net spin from which the search began, which is part of its gain on relaxing. At a charge of −4 the state that counts is that search's, with three unpaired electrons, and lies 1.06 eV below the state with one unpaired electron from which the search began, which is part of its gain on relaxing. At a charge of −5 the state that counts is that search's, with two unpaired electrons, and lies 0.53 eV below the state with no net spin from which the search began, which is part of its gain on relaxing.", "At a charge of −2 the defect was also relaxed from the structure and spin that it has in HSE06, which gave no clearly lower state that it holds tightly. At a charge of −3 the defect was also relaxed from the structure and spin that it has in HSE06, which gave no clearly lower state that it holds tightly. At a charge of −4 the defect was also relaxed from the structure and spin that it has in HSE06, which gave no clearly lower state that it holds tightly.", "With r²SCAN, VASP also relaxed the states that are stable or nearly so in a larger supercell, of 160 atoms whose images lie 13.2 Å apart, and corrected them likewise. That changed their energies by +0.01 eV at +2, 0.00 eV at +1, 0.00 eV at 0, +0.04 eV at −1, +0.04 eV at −2 and +0.12 eV at −3. DD-RSH-CAM wasn't run in that cell, and its energies at those charges are given the same changes. Any other charge takes the change of the nearest one that was repeated.", "As the Fermi level rises through the gap, the defect's charge goes from +2 to +1, then 0, then −1, then −3. (+2/+1) lies 5.42 eV above the valence-band top and 2.71 eV below the conduction-band bottom. (+1/0) lies 5.80 eV above the valence-band top and 2.33 eV below the conduction-band bottom. (0/−1) lies 6.17 eV above the valence-band top and 1.96 eV below the conduction-band bottom. (−1/−3) lies 7.66 eV above the valence-band top and 0.47 eV below the conduction-band bottom. It takes more than one electron at once (negative U), and there the charge −2 lies 0.29 eV higher.", "Counting from the valence-band top, the study from r²SCAN's energies, in HSE06's gap of 6.6 eV, has (+2/+1) at 3.50 eV; (+1/−1) at 4.69 eV; (−1/−2) at 6.02 eV; (−2/−3) at 6.04 eV. That puts (+2/+1) 3.11 eV, (+1/−1) 1.92 eV, (−1/−2) 0.60 eV and (−2/−3) 0.58 eV below HSE06's conduction-band bottom.", "At a charge of +2, with five unpaired electrons and 94% of the atoms' spin on one Mn, it has 3 O at 2.22 to 2.40 Å and 2 N at 2.33 Å. At a charge of +1, with four unpaired electrons and 96% of the atoms' spin on one Mn, it has 2 O at 2.21 to 2.28 Å and 4 N at 2.41 to 2.72 Å. At a charge of 0, with five unpaired electrons and 93% of the atoms' spin on one Mn, it has 2 O at 2.28 to 2.71 Å, 2 N at 2.30 Å and 2 Si at 2.69 Å, and one O atom has moved 1.1 Å away from it. At a charge of −1, with four unpaired electrons and 91% of the atoms' spin on one Mn, it has 1 O at 2.35 Å, 4 N at 2.41 to 2.82 Å and 2 Si at 2.42 Å, and one O atom has moved 1.1 Å away from it. At a charge of −3, with four unpaired electrons and 90% of the atoms' spin on one Mn, it has 2 N at 2.14 Å and 4 Si at 2.51 to 2.59 Å, and 2 O atoms have moved 1.1 Å away from it.", "The defect's own relaxation in DD-RSH-CAM gained 0.06 eV at +3, 0.02 eV at +2, 0.02 eV at +1, 0.05 eV at 0, 0.11 eV at −1, 0.93 eV at −2, 2.05 eV at −3, 1.18 eV at −4 and 0.72 eV at −5.", "At a charge of +1 the defect can capture a hole from the valence-band top, which frees 5.42 eV. The atoms then move, by 4.1 amu^½ Å in mass-weighted distance, and give 0.89 eV to phonons, so the emission peaks at 4.53 eV. Of that relaxation, 0.28 eV is the correction for the cell's size, mostly for the ions' polarisation beyond it. The motion and its forces are only those within the cell. By the forces that set off that motion, the phonons' mean energy is 78 meV. That makes the band 0.62 eV wide at half its height in the cold, and 0.65 eV at 300 K. The two states' parabolas cross 5.8 eV up, which is the classical barrier to capture without light. Any error in DD-RSH-CAM's gap passes into these energies. Stiff modes rule the phonons' mean energy, and far softer ones the atoms' motion, so that Huang–Rhys factor can't be trusted. This isn't the light of a transition within Mn's own d or f shells, which wasn't calculated. This hybrid's light, as it's calculated here, wasn't checked against measurement.", "Where Mn has a partly filled d or f shell, its levels are less sure, since its starting structures and spins come from semilocal functionals, and a hybrid too can misplace such a shell.", "In our tests on oxides of Zn, Cd or main-group metals, DD-RSH-CAM's gap was usually wider than the measured one, in nine of them by 0.7 eV on average. So this gap may be too wide, and levels may lie nearer one edge or both than is given."]}, "run_times": ["HSE06 single point, with a search for lower states, in our DFT code (80 atoms): 14 s on one H200.", "HSE06 relaxation, with a search for lower states, in our DFT code (80 atoms): 10 s on one H200.", "HSE06 band edges of the host in our DFT code (10 atoms): 11 s on 16 vCPUs (AMD EPYC).", "HSE06 relaxation of the host's own cell in our DFT code (10 atoms): 100 s on 8 vCPUs (Intel Xeon).", "HSE06 band edges of the host in our DFT code (10 atoms): 27 s on 8 vCPUs (Intel Xeon).", "HSE06 relaxation, with a search for lower states, in our DFT code, 17 runs (81 atoms): 386 to 2,688 s each on 8 vCPUs (AMD EPYC, Intel Xeon).", "DD-RSH-CAM single point, with a search for lower states, in our DFT code (80 atoms): 16 s on one H200.", "DD-RSH-CAM relaxation, with a search for lower states, in our DFT code (80 atoms): 15 s on one H200.", "DD-RSH-CAM band edges of the host in our DFT code (10 atoms): 16 s on 16 vCPUs (AMD EPYC).", "DD-RSH-CAM relaxation of the host's own cell in our DFT code (10 atoms): 52 s on 8 vCPUs (AMD EPYC).", "DD-RSH-CAM band edges of the host in our DFT code (10 atoms): 79 s on 8 vCPUs (Intel Xeon).", "DD-RSH-CAM relaxation, with a search for lower states, in our DFT code, 18 runs (81 atoms): 975 to 7,276 s each on 8 vCPUs (AMD EPYC, Intel Xeon).", "HSE06 single point, with a search for lower states, in our DFT code (81 atoms): 199 s on 8 vCPUs (AMD EPYC).", "DD-RSH-CAM single point, with a search for lower states, in our DFT code (81 atoms): 676 s on 8 vCPUs (AMD EPYC).", "HSE06 single point of a reference in our DFT code (29 atoms): 1,838 s on 8 vCPUs (AMD EPYC).", "r²SCAN single point, with a search for lower states, in our DFT code, 6 runs (80 to 81 atoms): 29 to 246 s each on 8 vCPUs (AMD EPYC, Intel Xeon).", "r²SCAN single point of a reference in our DFT code (29 atoms): 104 s on 8 vCPUs (AMD EPYC).", "G₀W₀ of the host in our DFT code (10 atoms): 10 s on 16 vCPUs (AMD EPYC).", "G₀W₀ of a doped supercell in our DFT code (81 atoms): 100 s on 16 vCPUs (Intel Xeon)."]}